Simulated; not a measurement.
{"formula": "Ba5Ga5Sn", "space_group": "P-6m2", "property": "plasma frequency and Fermi velocity", "method": {"name": "r²SCAN", "program": "The DFT code and BoltzTraP2 26.3.1", "known_error": "In our tests on 28 metals, its plasma frequencies missed the measured ones by 13% in the median and were mostly too high, most of all in the magnets Fe and FeSn, at 1.7 and 2.6 times the measured."}, "notes": ["BoltzTraP2 interpolated the bands from 135 irreducible k-points. The sums over the Fermi surface are at 300 K, without spin–orbit coupling. The plasma frequency is Drude's, unscreened. All electrons are taken to have one mean free path λ, which isn't calculated. Correlations that make electrons heavier are left out."], "structure": {"cell": {"a": 6.064, "c": 10.842}, "sites": [["Ba", "1a", 0, 0, 0], ["Ba", "2h", "1/3", "2/3", 0.3316], ["Ba", "2i", "2/3", "1/3", 0.2055], ["Ga", "2g", 0, 0, 0.3355], ["Ga", "3k", 0.8132, 0.1868, 0.5], ["Sn", "1c", "1/3", "2/3", 0]], "relaxed_in": "r²SCAN", "starting_structure": "a calculated one from the Materials Project"}, "values": {"plasma_frequency_eV": 2.41, "rms_fermi_velocity_1e5_m_per_s": 3.85, "resistivity_times_mean_free_path_1e-16_ohm_m2": 36.0, "lowest_plasma_frequency_eV": 2.19, "highest_plasma_frequency_eV": 2.51, "resistivity_times_mean_free_path_along_best_axis_1e-16_ohm_m2": 34.1, "resistivity_times_mean_free_path_along_worst_axis_1e-16_ohm_m2": 40.8}, "ground_state": {"method": "r²SCAN", "program": "dft", "energy_above_hull_meV_per_atom": 10, "magnetic_order": "none"}, "notes_on_the_results": {"notes": ["The plasma frequency is 2.51 eV in the ab plane and 2.19 along c, with a root mean square of 2.41.", "The resistivity times λ is 34.1 × 10⁻¹⁶ Ω m² in the ab plane and 40.8 along c, with a harmonic mean of 36.0."]}, "run_times": {"this_property": ["r²SCAN single point with band energies (11 atoms, 196 k-points, bands at 30 k-points): 60 s on 4 vCPUs (AMD EPYC).", "r²SCAN single point with band energies, 4 runs (11 atoms, 196 k-points): from 13 s (bands at 64 k-points) to 41 s (bands at 320 k-points) on 16 vCPUs (AMD EPYC), summing to 1.8 min.", "BoltzTraP2, band interpolation and Boltzmann transport, 3 runs (11 atoms, 5 bands): from 3 s (30 irreducible k-points) to 4 s (135 irreducible k-points) on 4 vCPUs (AMD EPYC), summing to 10 s.", "Together these used 34 vCPU-minutes."]}}